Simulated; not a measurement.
{"formula": "Y4PtS2", "space_group": "Cmcm", "property": "surface energy and work function", "of": {"face": "(0 1 1)", "termination": "Y (out of YS), with S (out of YS) at 0.96 Å and Y at 1.35 Å beneath it as cut"}, "method": {"name": "r²SCAN on a slab", "program": "dft", "known_error": "In our r²SCAN tests on four faces of Fe and Ni, work functions were 0.25 to 1.0 eV too low, and Fe's mean surface energy matched measurement; other magnets' are untested."}, "notes": ["The slab was started in the crystal's magnetic order, and no other was tried at the face.", "The surface stress is rough: in our test on one face of a metal, it went from 0.8 to 1.9 N/m with the mesh and the thickness.", "The cut isn't flat, but goes round some atoms.", "The cut breaks 11.2 Y–S (2.73 to 2.79 Å) bonds per nm², for the two new faces together.", "The slab is bare and stoichiometric. A learned potential (PET-OMat) chose its cut and starting positions, from which r²SCAN relaxed it. A reconstruction may have been missed, and no other thickness was tried.", "The values leave out spin–orbit coupling."], "caution": "The crystal's structure or ground state is in some doubt; see the notes after the results.", "structure": {"cell": {"a": 3.829, "b": 12.783, "c": 13.631}, "sites": [["Y", "4a", 0, 0, 0], ["Y", "4c", 0, 0.4473, 0.25], ["Y", "8f", 0, 0.2821, 0.6246], ["Pt", "4c", 0, 0.1099, 0.25], ["S", "8f", 0, 0.3618, 0.0614]], "relaxed_in": "r²SCAN", "starting_structure": "a calculated one from the Alexandria database", "slab": {"atoms": 42, "thickness_A": 14.0, "surface_cell": {"a": 3.83, "b": 18.69, "gamma": 90.0}}}, "values": {"surface_energy_J_per_m2": 0.9, "work_function_eV": 2.73, "tensile_surface_stress_averaged_over_directions_N_per_m": 0.0, "outer_atoms_move_out_from_slab_middle_A": {"Y": -0.3}}, "ground_state": {"method": "r²SCAN", "program": "dft", "energy_above_hull_meV_per_atom": 13, "magnetic_order": "ferromagnetic", "kind_of_order_is_decided_in_this_method": false}, "notes_on_the_results": {"notes": ["The remaining notes are on the crystal's structure and ground state.", "The magnetic order is undecided, since the lowest states are too close to rank with confidence. DFT often gives a metal weak moments that the real one lacks, so this one's may not be real."]}, "run_times": {"this_property": ["The learned potential PET-OMat, first guess at the structure, which DFT may not use (14 atoms): 7 s on 4 vCPUs (AMD EPYC).", "The learned potential PET-OMat, screening and relaxations of candidate slabs, 3 runs (at most 96 atoms): from 39 s (1 face) to 5.2 min (14 faces) on 16 vCPUs (AMD EPYC), summing to 6.7 min.", "r²SCAN relaxation in a fixed cell, 5 runs (spin-polarised, cell with vacuum): from 1.8 min (14 atoms, 60 k-points, 5 steps) to 7.2 min (28 atoms, 30 k-points, 8 steps) on 16 vCPUs, summing to 22 min.", "r²SCAN single point, 9 runs (spin-polarised): from 98 s (14 atoms, 675 k-points) to 10 min (84 atoms, 20 k-points, cell with vacuum) on 16 vCPUs (AMD EPYC), summing to 34 min.", "Together these used 17 vCPU-hours.", "These runs were for 5 cuts of its faces together."]}}